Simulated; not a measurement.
{"formula": "Li3Ti2V2O8", "space_group": "C2/m", "property": "relaxed structure and formation energy", "method": {"name": "r²SCAN+U (U = 1.4 eV on Ti and 1 eV on V)", "program": "dft", "known_error": "On oxides and halides with a U in our tests, it missed measured formation enthalpies by 0.03 eV per atom and volumes by 1% on average. Its competing phases and elements may have used any of our builds. Put on one zero, their energies agreed within 0.13 meV per atom in nine of ten, but about one magnetic run in fifty ended in another state."}, "notes": ["A learned potential took the relaxation's first steps, and DFT finished it. No distortion of lower symmetry was looked for, except any that an order of spins or orbitals brings, so the crystal may be unstable against one.", "The hull is built from a list of measured and predicted phases of these elements, in the same method. Most of those were relaxed by a learned potential and then loosely by DFT, which in a few left the potential's cell as it was.", "The energies of the metals with a U, and of O₂, F₂ and Cl₂, each have a shift that is fitted to measured formation enthalpies.", "A label such as Li1 counts that element's sites, in the structure's order.", "The formation energy is relative to bcc Li, Ti's fitted energy, V's fitted energy and O₂'s fitted energy.", "Our list of phases has no other structure of this formula, so none was compared.", "The relaxed crystal is itself among the listed phases, one from the Materials Project.", "Its gap is called direct or indirect in the zone of the magnetic cell, which is twice as large as the crystal's primitive cell and folds its bands.", "In our tests on oxides, the gap in r²SCAN with a U missed measured ones by 0.5 eV on average, and was about as often too wide as too narrow.", "r²SCAN+U can choose the wrong magnetic order, or give one to a crystal that really has none."], "caution": "Some of these results are doubtful; see the notes after them.", "values": {"formation_energy_eV_per_atom": -2.718, "energy_above_hull_meV_per_atom": 62, "band_gap_eV": 0.29, "gap_is_direct": false, "least_direct_gap_eV": 0.6, "density_g_per_cm3": 3.95, "volume_Å3_per_atom": 9.7, "magnetic_order": "antiferromagnetic", "kind_of_order_is_decided_in_this_method": true, "net_moment_μB_per_formula_unit": 0.0, "dimensions_of_bonding": 3, "is_polar": false, "nearest_neighbours_Å": {"V–O": 1.97, "Ti–O": 1.98, "Li–O": 2.07}, "neighbours": {"Li1": "6 O (2 at 2.07 and 4 at 2.12 Å) [LiO₆ octahedron, angles 84 to 96°]", "Li2": "6 O (2 at 2.17, 2 at 2.19 and 2 at 2.21 Å) [LiO₆ octahedron, angles 84 to 96°]", "Ti": "6 O (2 at 1.98, 2 at 1.99 and 2 at 2.01 Å) [TiO₆ octahedron, angles 85 to 95°]", "V1": "6 O (4 at 1.97 and 2 at 2.05 Å) [VO₆ octahedron, angles 84 to 96°]", "V2": "6 O (2 at 2.07 and 4 at 2.09 Å) [VO₆ octahedron, angles 82 to 98°]", "O1": "2 Ti at 2.01 Å, 3 Li (1 at 2.07 and 2 at 2.19 Å) and 1 V at 2.07 Å", "O2": "2 Ti at 1.99 Å, 1 V at 2.05 Å and 2 Li at 2.21 Å", "O3": "2 V at 1.97 and 2.09 Å, 1 Ti at 1.98 Å and 2 Li at 2.12 and 2.17 Å"}, "shortest_distances_of_other_pairs_Å": {"Li–Li": 2.94, "Li–V": 2.94, "Ti–V": 2.94, "Li–Ti": 2.95, "Ti–Ti": 2.96, "V–V": 2.98}, "lowest_mixture_of_other_formulas": [{"formula": "Li2TiO3", "space_group": "C2/c", "share_of_atoms": 0.4, "formation_energy_eV_per_atom": -2.877, "structure_is_from": "the Materials Project"}, {"formula": "TiVO3", "space_group": "R-3", "share_of_atoms": 0.333, "formation_energy_eV_per_atom": -2.905, "structure_is_from": "the Materials Project"}, {"formula": "LiVO2", "space_group": "R-3m", "share_of_atoms": 0.267, "formation_energy_eV_per_atom": -2.481, "structure_is_from": "the Materials Project"}], "energy_above_that_mixture_meV_per_atom": 62}, "structure": {"cell": {"a": 10.205, "b": 5.916, "c": 5.952, "beta": 125.9}, "sites": [["Li", "2a", 0, 0, 0], ["Li", "4f", 0.25, 0.25, 0.5], ["Ti", "4e", 0.25, 0.25, 0], ["V", "2b", 0, 0.5, 0], ["V", "2d", 0, 0.5, 0.5], ["O", "4i", 0.2495, 0, 0.2283], ["O", "4i", 0.2533, 0, 0.7797], ["O", "8j", 0.0116, 0.2676, 0.7747]], "relaxed_in": "r²SCAN+U (U = 1.4 eV on Ti and 1 eV on V)", "before_relaxation": {"source": "a calculated one from the Materials Project", "space_group": "C2/m", "cell": {"a": 10.386, "b": 5.971, "c": 6.032, "beta": 125.45}, "sites": [["Li", "2a", 0, 0, 0], ["Li", "4f", 0.25, 0.25, 0.5], ["Ti", "4e", 0.25, 0.25, 0], ["V", "2b", 0, 0.5, 0], ["V", "2d", 0, 0.5, 0.5], ["O", "4i", 0.2502, 0, 0.2295], ["O", "4i", 0.2541, 0, 0.7791], ["O", "8j", 0.0162, 0.2635, 0.7791]]}}, "notes_on_the_results": {"notes": ["Through its 6 O, Li1 shares edges with 4 Li, 4 Ti and 2 V, and corners with 6 V. Through its 6 O, Li2 shares edges with 4 Li, 2 Ti and 4 V, and corners with 6 Ti. Through its 6 O, Ti shares edges with 4 Li, 2 Ti and 4 V, and corners with 6 Li. Through its 6 O, V1 shares edges with 6 Li, 4 Ti and 2 V. Through its 6 O, V2 shares edges with 4 Li, 4 Ti and 2 V, and corners with 6 Li.", "Occupations of the d shells' natural orbitals, out of 1 for each spin, with U = 1.4 eV on Ti and 1 eV on V: Ti, 0.29, 0.28, 0.20, 0.18, 0.16 in both spins; V1, majority 0.96, 0.94, 0.30, 0.24, 0.15 and minority 0.25, 0.23, 0.14, 0.10, 0.09; V2, majority 0.97, 0.84, 0.83, 0.20, 0.19 and minority 0.17, 0.16, 0.07 × 2, 0.06.", "The electrons with a U may settle in several states, and this is the lowest that a search found in this cell."]}, "run_times": {"relaxation_and_ground_state": ["The learned potential PET-OMat, first guess at the structure, which DFT may not use (15 atoms): 6 s on 4 vCPUs (AMD EPYC).", "r²SCAN+U single point, 9 runs: from 17 s (15 atoms, 4×4×4 k-mesh, spin-polarised) to 41 s (30 atoms, 24 k-points, spin-polarised, light settings) on 4 vCPUs (Intel Xeon), summing to 4.2 min.", "r²SCAN+U single point, 16 runs (spin-polarised): from 5 s (15 atoms, 192 k-points, light settings) to 39 s (60 atoms, 48 k-points, light settings) on 16 vCPUs, summing to 5.1 min.", "r²SCAN+U search for the lowest filling of the orbitals, 2 runs (spin-polarised, light settings): 32 s (30 atoms, 8 k-points) and 40 s (15 atoms, 16 k-points) on 4 vCPUs (Intel Xeon).", "r²SCAN+U relaxation, 3 runs (spin-polarised): from 17 s (15 atoms, 5×5×5 k-mesh, 6 steps) to 33 s (30 atoms, 72 k-points, 7 steps) on 16 vCPUs (Intel Xeon), summing to 69 s.", "r²SCAN+U single point with band energies, 2 runs (30 atoms, 150 k-points, spin-polarised): 50 s (bands at 40 k-points) and 54 s (bands at 150 k-points) on 16 vCPUs (Intel Xeon).", "Together these used 2.5 vCPU-hours."]}}